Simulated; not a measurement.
{"formula": "TlAuSnTe2", "space_group": "P2/c", "property": "plasma frequency and Fermi velocity", "method": {"name": "r²SCAN+rVV10", "program": "The DFT code and BoltzTraP2 26.3.1", "known_error": "In our tests on 28 metals, its plasma frequencies missed the measured ones by 13% in the median and were mostly too high, most of all in the magnets Fe and FeSn, at 1.7 and 2.6 times the measured."}, "notes": ["BoltzTraP2 interpolated the bands from 10890 irreducible k-points. The sums over the Fermi surface are at 300 K, without spin–orbit coupling. The plasma frequency is Drude's, unscreened. All electrons are taken to have one mean free path λ, which isn't calculated. Correlations that make electrons heavier are left out."], "caution": "Some of these results are doubtful; see the notes after them.", "values": {"plasma_frequency_eV": 1.11, "rms_fermi_velocity_1e5_m_per_s": 4.62, "resistivity_times_mean_free_path_1e-16_ohm_m2": 218, "lowest_plasma_frequency_eV": 0.59, "highest_plasma_frequency_eV": 1.65, "resistivity_times_mean_free_path_along_best_axis_1e-16_ohm_m2": 117, "resistivity_times_mean_free_path_along_worst_axis_1e-16_ohm_m2": 488}, "structure": {"cell": {"a": 8.156, "b": 4.915, "c": 8.822, "beta": 113.31}, "sites": [["Tl", "2e", 0, 0.3019, 0.25], ["Au", "2b", 0.5, 0.5, 0], ["Sn", "2f", 0.5, 0.8382, 0.25], ["Te", "4g", 0.236, 0.2025, 1.0142]], "relaxed_in": "r²SCAN+rVV10", "starting_structure": "a calculated one from the Alexandria database"}, "ground_state": {"method": "r²SCAN+rVV10", "program": "dft", "energy_above_hull_meV_per_atom": 57, "magnetic_order": "none"}, "notes_on_the_results": {"notes": ["The plasma frequency is 1.65 eV along c, 0.78 along b and 0.59 normal to the bc plane, with a root mean square of 1.11. On their own k-mesh, these sums have 0.071 states per eV and atom at the Fermi level.", "The resistivity times λ is 117 × 10⁻¹⁶ Ω m² at 5° from c, 316 along b and 488 at 5° from the normal to the bc plane, with a harmonic mean of 218.", "In this method it has few carriers, whose number rests on a slight overlap of the bands, so these figures are only rough."]}, "run_times": {"this_property": ["r²SCAN+rVV10 single point with band energies, 19 runs (10 atoms, 144 k-points): from 15 s (bands at 72 k-points) to 3.9 min (bands at 1,556 k-points) on 16 vCPUs, summing to 28 min.", "BoltzTraP2, band interpolation and Boltzmann transport, 4 runs (10 atoms, 4 bands): from 2 s (72 irreducible k-points) to 7 s (1,358 irreducible k-points) on 4 vCPUs (Intel Xeon), summing to 13 s.", "BoltzTraP2, band interpolation and Boltzmann transport, 2 runs (10 atoms, 4 bands): 25 s (3,802 irreducible k-points) and 6.8 min (10,890 irreducible k-points) on 32 vCPUs.", "Together these used 11 vCPU-hours."]}}